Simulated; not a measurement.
{"formula": "Si6O7Cl10", "space_group": "P2_1/m", "property": "orbital make-up of the electronic states", "method": {"name": "r²SCAN+rVV10, with Löwdin's projections of the states", "program": "our DFT code", "known_error": "In our tests on 61 crystals, our DFT code and VASP agreed within 0.05 eV on a centre and 1 point on a share nine times in ten, but another choice of orbitals often changes a share by 10 to 60% of itself, and typically moves a centre by 0.1 eV, or by 0.3 for an early metal's d and 0.7 for a metal's p."}, "notes": ["Our DFT code projects the states on free atoms' orbitals, made orthogonal by Löwdin's method, and our own script averages over energy, so counts and shares are approximate.", "A shell's centre is the mean energy of the middle 80% of its filled states, over all its element's atoms, and its marks are the means around their 10% and 90% points. Its count includes its share of the bonds, so a formally empty shell has one too.", "What a shell has below the lowest energy that is counted, as in the 2s bands of N, O and F, is left out, so its count can be short.", "Energies are from the valence-band top, and states are counted down to −12 eV. A shell may have gaps between its marks, so its centre is a mean and needn't be a level. Weight in a distant band can pull a mark far out, and the centre too.", "The shares of the highest filled and the lowest empty state are means over any states that are degenerate with them. Those within 0.3 eV can differ, since a flatter band nearby can outweigh that state.", "The remaining notes are on the crystal's structure and ground state.", "In a crystal of molecules, the gap in r²SCAN+rVV10 was typically 35 to 45% narrower than by G₀W₀ in our tests."], "caution": "Some of these results are doubtful; see the notes after them.", "structure": {"cell": {"a": 5.895, "b": 20.518, "c": 8.081, "beta": 99.09}, "sites": [["Si", "2e", 0.1261, 0.25, 0.2293], ["Si", "2e", 0.2759, 0.25, 0.8657], ["Si", "4f", 0.3684, 0.1187, 0.3097], ["Si", "4f", 0.5039, 0.1168, 0.9405], ["O", "2e", 0.1805, 0.25, 0.0413], ["O", "4f", 0.232, 0.186, 0.3271], ["O", "4f", 0.4309, 0.1859, 0.8535], ["O", "4f", 0.4385, 0.1147, 0.1257], ["Cl", "2e", 0.0085, 0.25, 0.6765], ["Cl", "2e", 0.7799, 0.25, 0.2213], ["Cl", "4f", 0.1659, 0.0426, 0.3455], ["Cl", "4f", 0.154, 0.6043, 0.0495], ["Cl", "4f", 0.3364, 0.0442, 0.8031], ["Cl", "4f", 0.3463, 0.6172, 0.5158]], "relaxed_in": "r²SCAN+rVV10", "starting_structure": "a measured one from the Crystallography Open Database"}, "values": {"filled_shells": {"Si 3p": {"electrons_per_atom": 1.0, "centre_eV": -4.37, "lower_mark_eV": -7.2, "upper_mark_eV": -1.8}, "O 2p": {"electrons_per_atom": 5.2, "centre_eV": -3.56, "lower_mark_eV": -7.9, "upper_mark_eV": -1.1}, "Cl 3p": {"electrons_per_atom": 5.3, "centre_eV": -1.56, "lower_mark_eV": -4.1, "upper_mark_eV": -0.4}}, "shares_within_0.3_eV_of_the_valence_band_top_percent": {"Cl 3p": 92, "O 2p": 7, "the rest": 1}, "shares_within_0.3_eV_of_the_conduction_band_bottom_percent": {"Cl 3p": 16, "Si 3p": 2, "O 2p": 1, "the rest": 80}, "shares_of_the_highest_filled_state_percent": {"Cl 3p": 92, "O 2p": 7}, "shares_of_the_lowest_empty_state_percent": {"Cl 3p": 15, "O 2p": 1, "the rest": 84}}, "ground_state": {"method": "r²SCAN+rVV10", "program": "our DFT code", "energy_above_hull_meV_per_atom": 17, "magnetic_order": "none"}, "notes_on_the_results": {"notes": ["The rest of the states lies in shells that aren't named, such as most elements' outer s, or in no orbital, as between the atoms. At the conduction-band bottom it is so large that the named shells are a poor description.", "The remaining notes are on the crystal's structure and ground state.", "Its volume ends 6% smaller than in the measured structure from which it began. The calculation leaves out thermal and zero-point expansion."]}, "run_times": {"this_property": ["Our DFT code, r²SCAN+rVV10 single point with density of states (46 atoms, 60 k-points, 210-point k-mesh for the density of states): 2.5 min on 16 vCPUs (AMD EPYC)."]}}